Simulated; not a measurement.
{"film": "amorphous In–Ga oxide (In:Ga = 2:1)", "defect": "one added O", "series": "Added O atoms in amorphous In–Ga oxide (In:Ga = 2:1), from site to site", "method": "Plane-wave PAW DFT in our DFT code, at the one k-point (¼, ¼, ¼) and at the film's own fixed lattice. r²SCAN found the structures, with the middle of a smooth cutoff at 330 eV in the searches and then at 540 eV. HSE06, DD-PBE0 and HISS are single points at those structures, at 510 eV. DD-PBE0 has 1/ε∞ = 0.259 of exact exchange, by the film's calculated ε∞, and HISS is a double range-separated hybrid. An even number of electrons was relaxed without spin, and then tested for a lower magnetic state in r²SCAN, but in the hybrids only at a peroxide's saddles with a narrow gap. \"HSE06, relaxed\" is no single point, but has each structure converged again in HSE06. At each charge DFT relaxed starting structures about the site. Where a first round of those gave a form of the wanted sort, with an even number of electrons, a learned potential proposed more. The lowest form of that sort was taken, which needn't be the lowest in the cell. Where hops were searched, it then settled, step by step, into any lower minimum that it reaches with its charge kept, either over less than 0.2 eV or, if that minimum is no hop away, by a way no higher than its lowest hop. The film wasn't annealed about it. At −2 the added O is an oxide ion like the rest, and is taken to be the one that is left over when all O are matched to the perfect film's sites by the least movement. At 0 two O are bonded, as a peroxide. The first starts lay within about 3.5 Å of the chosen O, and were followed wherever they relaxed to. The charge −1, which has one hole within 4.2 Å of the added O, was searched from their forms. A single hole counts as trapped if two atoms have at least 0.45 of its spin in r²SCAN, by Hirshfeld's moments. r²SCAN tends to spread a hole, and to distort the film too little about it. It may find none where a hybrid would, and the hybrids' single points may bind one too weakly. That, or a missed form, would make the correlation energy U too low. So a hole was also relaxed in HSE06 directly, with the metals pushed back from one O near the defect, and the spin set there. It began from r²SCAN's lowest minimum, or from the form with no hole, and r²SCAN's starts may include its result. In \"HSE06, relaxed\", levels and comparisons between sites take the lower of the two forms, unless that hole went over 4.2 Å away. Where it's over 0.1 eV the lower, those comparisons leave out the other methods' values that involve this charge, as a film's means always do. They leave out those values in every method where HSE06's hole didn't stay at the defect, and r²SCAN's lies over 0.2 eV above one that spread or went elsewhere. A formation energy has the Fermi level at the same method's conduction edge, counts O from ½O₂ at rest, and has Kumagai and Oba's correction for a charge's images. A level (q/q′) is the Fermi level at which those charges' lowest forms tie. Unless they say otherwise, levels are counted from the same method's conduction edge in the perfect cell, with its atoms at rest, so a positive one is in the band. The valence edge is that cell's highest filled level, and a level under it means that the holes would rather be in the band. Two charges' forms may lie at different places, and what is calculated from both then includes the energy of that move. The edges are from a 2×2×2 mesh through Γ. Electrons that spread over more than a quarter of the atoms are the band's, and give no value. Atoms' charges and spins, lengths and harmonic wavenumbers are r²SCAN's, the last with all but the defect's own atoms held. A free energy adds the ideal gases, those atoms' modes and an O₂'s spin states, less the chosen O's three modes for each O of the film that those atoms include or replace, and no other change in the film's vibrations or edges. To see whether the glass itself had relaxed, each of r²SCAN's forms was undone and relaxed, which can miss a gain. A form one hop away wasn't, and may include one. It's the end of a hop that was recorded, and others may end lower. In, Ga and Zn count as bonded to O, F or N within 2.65, 2.35 and 2.5 Å, and to Cl within 0.35 more. Two anions are bonded within 2.1 Å, or 2.3 with Cl. A metal's count of O leaves out an added O₂. Its bond to O is broken or made if it passes that length by 0.15 Å on both sides. Coordinates are in Å from the middle of the defect's anions, or from the O that has most of a lone hole, as are a form's distances to the chosen site and to other forms. The film's change leaves out any atom that is added or taken out, with its bonds.", "film's_making": "The film is modelled by 8 cubic, periodic and stoichiometric cells of 180 atoms, with no surface and no hydrogen of their own. A learned potential cooled each from a melt, at 10 K/ps from 1,900 to 700 K, at no pressure. r²SCAN relaxed the cells to zero pressure, though a cube keeps a shear stress of about 1 GPa, and aged them: it put a vacancy (neutral, and +2) or a proton at each O, or a hydride beside each metal atom, relaxed, undid that and relaxed again, and kept any form that was over 0.04 eV lower with no O–O or metal–metal bond. A wider search can still find lower ones. A sputtered or ALD film isn't made so, and its structure may differ.", "known_errors": "At 30 sites of ten such defects in three compositions, r²SCAN's search was repeated with up to twice the starts and other random shakes. Of their 55 forms, 51 kept their energy within 0.05 eV. The other four differed by 0.3 to 0.5 eV (20 to 35% of r²SCAN's mean gap), two each way, so a search can miss a lower form. In cells four times as large, relaxed again in r²SCAN at the lower cutoff and with no new search, 55 formation energies moved by 0.13 eV, and 39 levels by 0.12 (root mean squares; both about 9% of that gap). Those of charged added O, of two holes and of two trapped electrons moved by up to 0.5. At the same structures, 16 r²SCAN levels differed in VASP by 0.04 eV, and 47 formation energies by 0.08 (root mean squares; 3 and 6% of that gap). From each method's conduction edge, 27 two-electron levels of added O, and of N, F or Cl in an O's place, lay on average 0.60 eV higher in r²SCAN than in the RPA with G₀W₀'s edge, and 0.42 higher in HSE06 (20 and 14% of G₀W₀'s gap). DD-PBE0's and HISS's differed from the RPA's by 2 and 4% of it (root mean squares).", "lab_check": "No energy or level of this defect in an amorphous film was compared with a measurement, so those and their trends with composition are unchecked. We found no sound measured energy of a peroxide of In, Ga or Zn. In crystals, the enthalpies of making Li₂O₂, SrO₂ and BaO₂ from their metals' oxides and O₂ were compared with measured ones, at 298 K and with r²SCAN's harmonic modes. HSE06's were too high by 0.29 eV for each added O (a root mean square; 49% of their size), which misses our bar of 0.2 eV, DD-PBE0's by 49%, HISS's by 41% and r²SCAN's by 27%. HSE06's changes between metals were off by 17% of the measured changes, within our bar of 50%. HSE06's gap of amorphous InGaZnO₄ is 21% under measured ones, and DD-PBE0's and HISS's are 8 to 9% over.", "cell": {"atoms": "In48 Ga24 O108", "side_Å": 13.15, "film's_density_g/cm³": 6.44}, "site": "cell 2, site 101, an O that was chosen at random, apart from its cell's others", "cell's_gap_eV": {"r²SCAN": 1.54, "HSE06": 2.53, "DD-PBE0": 3.31, "HISS": 3.49, "HSE06, relaxed": 2.58}, "calculated_static_permittivity_in_the_correction": 14.8, "charges": [{"charge": "0", "starting_structures": "51", "it_is": "a peroxide ion", "bonds": ["O–O at 1.485 Å"], "its_anions": [{"atom": "O", "its_metals_(and_how_many_O_each_has)": "In at 2.15 Å (6 O), In at 2.15 Å (6 O)", "Bader_charge_e": -0.72}, {"atom": "O", "its_metals_(and_how_many_O_each_has)": "Ga at 1.93 Å (4 O), In at 2.30 Å (5 O)", "Bader_charge_e": -0.71}], "from_the_chosen_site_Å": 3.06, "film's_change": {"furthest_move": "O by 0.85 Å", "move_over_0.5_Å": "1 O", "bonds_broken": "3 In–O and 1 Ga–O", "bonds_made": "1 In–O"}, "atoms_within_3.5_Å_xyz": "O 0.47 0.46 0.35; O -0.47 -0.46 -0.35; Ga 0.87 -1.72 -0.96; In 1.38 1.32 -1.40; In 1.54 -0.74 1.76; In -2.33 0.79 -0.80; O 0.03 -2.20 1.50; O -0.87 2.13 -1.34; O -2.20 0.77 1.34; O 1.36 -0.65 -2.38; O 2.37 -1.70 0.09; In -1.76 -1.24 2.16; Ga -0.99 1.67 2.55; O -0.14 0.19 3.20; O -2.76 -1.03 -1.72; O 2.82 1.09 1.66", "its_own_atoms'_wavenumbers_cm⁻¹": [870, 541, 515, 348, 319, 228], "highest_filled_Kohn–Sham_level,_where_it's_over_the_valence_edge_and_lies_at_the_defect,_from_the_conduction_edge_eV": {"HSE06, relaxed": -2.42}, "formation_energy_eV": {"r²SCAN": 0.97, "HSE06": 1.18, "DD-PBE0": 1.17, "HISS": 1.13, "HSE06, relaxed": 1.16}, "to_add_for_a_free_energy_eV": {"against": "0.2 bar of O₂"}}, {"charge": "−1", "starting_structures": "8, of which 1 trapped their charge on other atoms", "its_anions": [{"atom": "O", "its_metals_(and_how_many_O_each_has)": "In at 2.10 Å (6 O), In at 2.19 Å (6 O), Ga at 2.23 Å (5 O), In at 2.46 Å (6 O)", "Bader_charge_e": -1.04, "spin": 0.45}], "atoms_with_at_least_0.1_of_the_hole's_spin": [{"atom": "O", "its_metals_(and_how_many_O_each_has)": "In at 2.10 Å (6 O), In at 2.19 Å (6 O), Ga at 2.23 Å (5 O), In at 2.46 Å (6 O)", "Bader_charge_e": -1.04, "spin": 0.45, "is_the_defect's_own_atom": true}, {"atom": "O", "its_metals_(and_how_many_O_each_has)": "Ga at 1.87 Å (4 O), In at 2.17 Å (6 O), In at 2.32 Å (5 O)", "Bader_charge_e": -1.06, "spin": 0.43, "from_the_first_Å": 2.24, "is_the_defect's_own_atom": false}], "from_the_chosen_site_Å": 3.41, "film's_change": {"furthest_move": "O by 0.85 Å", "move_over_0.5_Å": "1 O", "bonds_broken": "2 In–O", "bonds_made": "2 In–O"}, "atoms_within_3.5_Å_xyz": "O 0.00 0.00 0.00; In 0.89 -1.67 0.91; In 0.66 0.36 -2.06; Ga -1.47 0.66 1.55; O -0.73 -1.27 -1.69; In 1.48 1.86 0.64; O -0.55 2.26 1.22; O 2.45 0.02 0.95; O -0.79 -0.79 2.46; O -2.76 -0.28 0.45; O 1.05 2.32 -1.33; O -1.48 1.29 -2.11; O -0.63 -3.10 0.64; In -2.80 -0.22 -1.68; O 1.81 -2.63 -0.72; Ga 0.45 -2.70 -1.94; In -0.94 3.09 -1.00", "formation_energy_eV": {"r²SCAN": 0.95, "HSE06": 1.22, "DD-PBE0": 0.88, "HISS": 0.83, "HSE06, relaxed": 1.18}, "of_which_the_images'_correction_in_r²SCAN_eV": 0.08, "the_hole_as_it_relaxed_in_HSE06_directly,_with_that_method's_lengths_and_spins": {"its_anions": [{"atom": "O", "its_metals_(and_how_many_O_each_has)": "In at 2.09 Å (6 O), In at 2.19 Å (6 O), Ga at 2.27 Å (5 O), In at 2.52 Å (6 O)", "spin": 0.49}], "atoms_with_at_least_0.1_of_the_hole's_spin": [{"atom": "O", "its_metals_(and_how_many_O_each_has)": "In at 2.09 Å (6 O), In at 2.19 Å (6 O), Ga at 2.27 Å (5 O), In at 2.52 Å (6 O)", "spin": 0.49, "is_the_defect's_own_atom": true}, {"atom": "O", "its_metals_(and_how_many_O_each_has)": "Ga at 1.87 Å (4 O), In at 2.15 Å (6 O), In at 2.34 Å (5 O)", "spin": 0.42, "from_the_first_Å": 2.19, "is_the_defect's_own_atom": false}], "from_the_chosen_site_Å": 3.34, "from_the_other_charges'_forms_Å": {"0": 1.3, "−2": 0.3}, "film's_change": {"furthest_move": "O by 0.84 Å", "move_over_0.5_Å": "1 O", "bonds_broken": "2 In–O", "bonds_made": "2 In–O"}, "formation_energy_eV": {"HSE06, relaxed": 1.18}}}, {"charge": "−2", "starting_structures": "39", "it_is": "an oxide ion", "its_anions": [{"atom": "O", "its_metals_(and_how_many_O_each_has)": "Ga at 2.04 Å (5 O), In at 2.08 Å (6 O), In at 2.19 Å (6 O), In at 2.22 Å (6 O)", "Bader_charge_e": -1.3}], "from_the_chosen_site_Å": 3.51, "film's_change": {"furthest_move": "O by 1.14 Å", "move_over_0.5_Å": "1 O", "bonds_broken": "2 In–O", "bonds_made": "2 In–O"}, "atoms_within_3.5_Å_xyz": "O 0.00 0.00 0.00; Ga -1.47 0.53 1.31; In 0.82 -1.76 0.73; In 0.49 0.21 -2.12; In 1.39 1.66 0.50; O -0.66 2.24 1.07; O 2.48 -0.15 0.81; O -0.92 -0.91 2.34; O -0.88 -1.42 -2.15; O 0.99 2.20 -1.49; O -2.82 -0.42 0.25; O -1.57 1.19 -2.23; O -0.70 -3.18 0.48; In -0.99 2.99 -1.13; O 1.70 -2.74 -0.91; In -2.83 -0.41 -1.88", "its_own_atoms'_wavenumbers_cm⁻¹": [548, 455, 420], "highest_filled_Kohn–Sham_level,_where_it's_over_the_valence_edge_and_lies_at_the_defect,_from_the_conduction_edge_eV": {"r²SCAN": -0.97, "HSE06": -1.96, "DD-PBE0": -2.74, "HISS": -2.92, "HSE06, relaxed": -2.02}, "formation_energy_eV": {"r²SCAN": 0.21, "HSE06": 0.16, "DD-PBE0": -0.53, "HISS": -0.79, "HSE06, relaxed": 0.08}, "of_which_the_images'_correction_in_r²SCAN_eV": 0.34, "to_add_for_a_free_energy_eV": {"against": "0.2 bar of O₂", "100 °C": 0.4, "250 °C": 0.55}}], "between_the_charges'_forms_in_r²SCAN_Å": {"0 and −1": 1.4, "0 and −2": 1.6, "−1 and −2": 0.2}, "levels_from_the_conduction_edge_eV": {"(0/−2)": {"r²SCAN": -0.38, "HSE06": -0.51, "DD-PBE0": -0.85, "HISS": -0.96, "HSE06, relaxed": -0.54}, "(0/−1)": {"r²SCAN": -0.02, "HSE06": 0.04, "DD-PBE0": -0.29, "HISS": -0.3, "HSE06, relaxed": 0.02}, "(−1/−2)": {"r²SCAN": -0.74, "HSE06": -1.07, "DD-PBE0": -1.42, "HISS": -1.63, "HSE06, relaxed": -1.1}}, "those_levels_over_the_valence_edge_eV": {"(0/−2)": {"r²SCAN": 1.16, "HSE06": 2.02, "DD-PBE0": 2.46, "HISS": 2.53, "HSE06, relaxed": 2.04}, "(0/−1)": {"r²SCAN": 1.51, "HSE06": 2.58, "DD-PBE0": 3.02, "HISS": 3.19, "HSE06, relaxed": 2.6}, "(−1/−2)": {"r²SCAN": 0.8, "HSE06": 1.47, "DD-PBE0": 1.9, "HISS": 1.86, "HSE06, relaxed": 1.49}}, "correlation_energy_U,_the_second_electron's_level_less_the_first's_eV": {"r²SCAN": -0.72, "HSE06": -1.11, "DD-PBE0": -1.12, "HISS": -1.33, "HSE06, relaxed": -1.11}, "stablest_of_these_charges_at_the_conduction_edge,_before_any_hop": {"r²SCAN": "−2", "HSE06": "−2", "DD-PBE0": "−2", "HISS": "−2", "HSE06, relaxed": "−2"}, "those_methods_agree_on_it": true, "note_on_the_runs": "A run of rough relaxations has up to four, with the time of all and the steps of the longest.", "run_times": ["rough r²SCAN relaxations of a search, in our DFT code, 35 runs (180 to 181 atoms): 150 to 1,441 s each on 4 vCPUs (AMD EPYC, Intel Xeon).", "relaxations with a learned potential, and not DFT, 2 runs (181 atoms): 8 s each on one shared H100.", "r²SCAN relaxation and single point, in our DFT code, 4 runs (180 to 181 atoms): 230 to 1,935 s each on 8 vCPUs (AMD EPYC, Intel Xeon).", "single points in HSE06, DD-PBE0, HISS, with the search for lower states, in our DFT code, 3 runs (181 atoms): 44 to 150 s each on one H100.", "HSE06 relaxation and single point, in our DFT code, 3 runs (181 atoms): 26 to 57 s each on one H100.", "r²SCAN force constants by finite differences, in our DFT code, 3 runs (180 to 181 atoms): 337 to 1,216 s each on 8 vCPUs (Intel Xeon).", "HSE06 relaxation and single point, in our DFT code (181 atoms): 2,642 s on 16 vCPUs (AMD EPYC).", "the molecule O₂ in each method, in our DFT code (2 atoms): 82 s on one H200.", "rough r²SCAN relaxations of a search, in our DFT code (180 atoms): 46 s on 8 vCPUs (AMD EPYC).", "single points in HSE06, DD-PBE0, HISS, with the search for lower states, in our DFT code (180 atoms): 37 s on one H200.", "HSE06 relaxation and single point, in our DFT code (180 atoms): 24 s on one H200.", "single points in r²SCAN, HSE06, DD-PBE0, HISS, with the search for lower states, in our DFT code (180 atoms): 130 s on one H200.", "single points in HSE06, with the search for lower states, in our DFT code (180 atoms): 37 s on one H200."]}